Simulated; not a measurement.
{"formula": "Mn2Ni9Ir", "space_group": "P4/mmm", "property": "Mössbauer parameters", "of": {"nucleus": "193Ir"}, "method": {"name": "r²SCAN", "program": "dft", "known_error": "These runs use the DFT code's usual PAW data, as the ground state did."}, "notes": ["The hyperfine field rests on the calculated magnetic order, leaves out its orbital and dipolar parts, which can be as large, and isn't given as a value. It has hardly been tested at this nucleus, and may be several times off.", "Spin–orbit coupling is left out, which can move the gradients at and beside Ir. In our tests it moved some heavy elements' by next to nothing, and Bi's in Bi₂Se₃ by over half.", "The gradients are those of the magnetic state, whose order, uneven filling of the orbitals or slight distortion can give a site a gradient or an asymmetry that the structure's symmetry forbids.", "The remaining notes are on the crystal's structure and ground state.", "The magnetic orders were compared without spin–orbit coupling, which is strong on Ir, and can change which is lowest.", "r²SCAN can give a metal moments that are too large, or that the real one lacks, and can choose the wrong order."], "caution": "Some of these results are doubtful; see the notes after them.", "values": {"sites": {"Ir": {"isomer_shift_mm_per_s": 0.88, "quadrupole_splitting_mm_per_s": -0.07, "contact_hyperfine_field_T": null}}}, "structure": {"cell": {"a": 3.57, "c": 10.723}, "sites": [["Mn", "2g", 0, 0, 0.3373], ["Ni", "1c", 0.5, 0.5, 0], ["Ni", "2e", 0, 0.5, 0.5], ["Ni", "2h", 0.5, 0.5, 0.3334], ["Ni", "4i", 0, 0.5, 0.1675], ["Ir", "1a", 0, 0, 0]], "relaxed_in": "r²SCAN", "starting_structure": "a calculated one from the Alexandria database"}, "ground_state": {"method": "r²SCAN", "program": "dft", "energy_above_hull_meV_per_atom": 17, "magnetic_order": "ferromagnetic"}, "notes_on_the_results": {"notes": ["The parameters are for atoms at rest. Velocities are for the γ ray of 73 keV. The splitting has the sign of eQVzz, for the ground level's tabulated quadrupole moment Q of +751 mb (Stone, IAEA, INDC(NDS)-0833, 2021).", "At Ir, a coarser mesh of k-points changes the quadrupole splitting by 0.02 mm/s.", "So its gradient, in 10²¹ V/m², isn't given as a value: Vzz = −0.43 along c and η = 0.", "At Ir the calculation gives a contact hyperfine field of −45.5 T, counted as positive along the crystal's net spin moment.", "By Löwdin's projections in the DFT code, Ir's d orbitals hold 8.10 electrons, and dxy + dx²−y² − (dxz + dyz)/2 − dz² is +0.01, with z along the axis of Vzz. These counts move charge from anions to cations, so they compare only between sites with like neighbours, and to about 0.03 electron. A positive imbalance makes Vzz more positive, but uneven p orbitals, which aren't counted, often outweigh it.", "The isomer shift is against Ir metal, from the density at the nucleus by a straight line that is fitted to the measured shifts of 7 sites. So few sites make the known error itself unsure, and five of them are complex ions, which we calculated in salts of our own choice."]}, "run_times": {"this_property": ["r²SCAN single point with electric field gradients (12 atoms, 1,296 k-points, spin-polarised): 66 s on 16 vCPUs (Intel Xeon).", "r²SCAN single point with electric field gradients on a coarser k-mesh as a check (12 atoms, 600 k-points, spin-polarised): 81 s on 4 vCPUs (Intel Xeon).", "r²SCAN single point (12 atoms, 600 k-points, spin-polarised): 60 s on 16 vCPUs (Intel Xeon).", "Together these used 39 vCPU-minutes."]}}